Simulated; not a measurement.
{"formula": "LaAlO3", "space_group": "P-1", "property": "relaxed structure and formation energy", "method": {"name": "r²SCAN", "program": "dft", "known_error": "On oxides and halides in our tests, it missed measured formation enthalpies by 0.07 eV per atom and volumes by 1% on average. Its competing phases and elements may have used any of our builds. Put on one zero, their energies agreed within 0.13 meV per atom in nine of ten, but about one magnetic run in fifty ended in another state."}, "notes": ["The hull is built from a list of measured and predicted phases of these elements, in the same method. Most of those were relaxed by a learned potential and then loosely by DFT, which in a few left the potential's cell as it was.", "A label such as La1 counts that element's sites, in the structure's order.", "The formation energy is relative to double hcp La, fcc Al and O₂ molecules.", "The gap in r²SCAN is typically 20 to 30% too narrow, by our tests."], "structure": {"cell": {"a": 6.776, "b": 7.866, "c": 8.026, "alpha": 102.93, "beta": 92.7, "gamma": 93.4}, "sites": [["La", "2i", 0.0789, 0.2505, 0.0258], ["La", "2i", 0.2774, 0.4045, 0.6117], ["La", "2i", 0.3714, 0.9184, 0.6871], ["Al", "2i", 0.1485, 0.9782, 0.2963], ["Al", "2i", 0.1866, 0.6044, 0.3015], ["Al", "2i", 0.4132, 0.7229, 0.0353], ["O", "2i", 0.041, 0.4193, 0.313], ["O", "2i", 0.0404, 0.7831, 0.3356], ["O", "2i", 0.0478, 0.9471, 0.8097], ["O", "2i", 0.2253, 0.5731, 0.0791], ["O", "2i", 0.3083, 0.0918, 0.4631], ["O", "2i", 0.309, 0.926, 0.1225], ["O", "2i", 0.3576, 0.2496, 0.8484], ["O", "2i", 0.3803, 0.6397, 0.4555], ["O", "2i", 0.4307, 0.682, 0.8158]], "relaxed_in": "r²SCAN", "before_relaxation": {"source": "a calculated one from the Alexandria database", "space_group": "P-1", "cell": {"a": 6.833, "b": 7.915, "c": 8.095, "alpha": 103.2, "beta": 91.84, "gamma": 93.93}, "sites": [["La", "2i", 0.0693, 0.252, 0.0246], ["La", "2i", 0.2844, 0.4055, 0.6194], ["La", "2i", 0.3691, 0.916, 0.6858], ["Al", "2i", 0.1517, 0.9814, 0.2988], ["Al", "2i", 0.1813, 0.6051, 0.3033], ["Al", "2i", 0.4165, 0.7243, 0.0358], ["O", "2i", 0.0225, 0.4228, 0.3044], ["O", "2i", 0.0411, 0.7875, 0.3415], ["O", "2i", 0.0433, 0.9462, 0.8093], ["O", "2i", 0.2273, 0.5737, 0.0812], ["O", "2i", 0.3135, 0.095, 0.4647], ["O", "2i", 0.3146, 0.9275, 0.1255], ["O", "2i", 0.3535, 0.2498, 0.8515], ["O", "2i", 0.3745, 0.6331, 0.4554], ["O", "2i", 0.427, 0.6843, 0.8153]]}}, "values": {"formation_energy_eV_per_atom": -3.495, "energy_above_hull_meV_per_atom": 122, "cohesive_energy_eV_per_atom": 6.7, "band_gap_eV": 4.94, "gap_is_direct": false, "least_direct_gap_eV": 4.96, "density_g_per_cm3": 5.13, "volume_Å3_per_atom": 13.85, "magnetic_order": "none", "dimensions_of_bonding": 3, "is_polar": false, "nearest_neighbours_Å": {"Al–O": 1.73, "La–O": 2.37}, "neighbours": {"La1": "9 O at 2.40 to 3.29 Å and 2 Al at 3.08 and 3.17 Å [1 more O at 3.47 Å]", "La2": "8 O at 2.43 to 2.85 Å", "La3": "7 O at 2.37 to 2.66 Å [2 more O at 3.45 to 3.53 Å]", "Al1, Al2 and Al3": "4 O at 1.73 to 1.80 Å [AlO₄ tetrahedron, angles 99 to 129°]", "O1, O3, O7 and O8": "1 Al at 1.73 to 1.75 Å and 3 La at 2.40 to 2.85 Å", "O2 and O4": "2 Al at 1.75 to 1.78 Å (113 to 116° apart) and 2 La at 2.60 to 2.92 Å", "O5": "1 Al at 1.73 Å and 3 La (1 at 2.51, 1 at 2.52 and 1 at 2.53 Å)", "O6": "2 Al at 1.79 and 1.80 Å (129° apart) and 3 La (1 at 2.66, 1 at 2.96 and 1 at 3.29 Å)", "O9": "1 Al at 1.73 Å and 2 La at 2.37 and 2.55 Å"}, "shortest_distances_of_other_pairs_Å": {"Al–Al": 2.97, "La–La": 3.95}, "lowest_mixture_of_other_formulas": [{"formula": "La4Al2O9", "space_group": "P2_1/c", "share_of_atoms": 0.75, "formation_energy_eV_per_atom": -3.627, "structure_is_from": "the Materials Project"}, {"formula": "Al2O3", "space_group": "R-3c", "share_of_atoms": 0.25, "formation_energy_eV_per_atom": -3.308, "structure_is_from": "the Materials Project"}], "energy_above_that_mixture_meV_per_atom": 53}, "measured": ["Measured on LaAlO3 (R-3c): band gap 5.6 eV (single crystal, optical measurement).", "Measured on LaAlO3 (perovskite, R-3c): band gap 5.6 eV.", "Measured on LaAlO3 (perovskite): band gap 5.6 eV (d-state bandgap).", "Measured on LaAlO3 (perovskite, R-3c): density 6.532 g/cm³ (from unit-cell volume).", "Measured on LaAlO3 (pseudocubic perovskite, R-3c): density 6.51 g/cm³ (single crystal, 298 K).", "Measured on La2Al2O6 (R-3c): formation enthalpy -3588 kJ/mol, or -3.7185 eV/atom (298 K).", "Measured on LaAlO3 (perovskite, R-3c): formation enthalpy -1801.6 kJ/mol (298 K).", "Measured on LaAlO3 (Pm-3m): volume 11.11 Å³/atom (diffraction).", "Measured on LaAlO3 (Pm-3m): volume 11.08 Å³/atom (diffraction)."], "notes_on_the_results": {"notes": ["DFT reaches this structure both by itself and after a learned potential has taken the relaxation's first steps. No distortion of lower symmetry was looked for, except any that an order of spins or orbitals brings, so the crystal may be unstable against one.", "Through its 9 O, La1 shares faces with 1 La and 1 Al, edges with 3 La and 4 Al, and corners with 5 La and 3 Al. Through its 8 O, La2 shares edges with 6 La and 2 Al, and corners with 2 La and 5 Al. Through its 7 O, La3 shares edges with 5 La and 2 Al, and corners with 3 La and 4 Al. Through its 4 O, Al1 shares a face with 1 La, edges with 2 La, and corners with 4 La and 2 Al (Al–O–Al 116 to 129°). Through its 4 O, Al2 shares edges with 4 La, and corners with 2 La and 2 Al (Al–O–Al 113 to 116°). Through its 4 O, Al3 shares edges with 2 La, and corners with 6 La and 2 Al (Al–O–Al 113 to 129°).", "The crystal lies 122 meV per atom above another structure of this formula, a measured one (COD 1521190) in space group R-3c. That structure has a formation energy of −3.617 eV per atom and 10.9 Å³ per atom, and is listed with 10 atoms in its primitive cell. On its own mesh of k-points, that structure's gap is 4.4 eV in r²SCAN.", "No moments survive from a start with parallel spins.", "The band gap is indirect, from the zone-boundary point k = (0, 0.5, −0.5) to Γ. The least direct gap lies at Γ. Here k is in the reciprocal axes of the conventional cell."]}, "run_times": {"relaxation_and_ground_state": ["The learned potential PET-MAD, first guess at the structure, which DFT may not use (30 atoms): 22 s on 4 vCPUs (AMD EPYC).", "r²SCAN single point, 3 runs (30 atoms): from 16 s (24 k-points, spin-polarised) to 22 s (96 k-points) on 16 vCPUs (Intel Xeon), summing to 59 s.", "r²SCAN relaxation, 2 runs (30 atoms, 6 steps): 26 s (18 k-points) and 28 s (24 k-points) on 16 vCPUs (Intel Xeon).", "r²SCAN single point with band energies, 2 runs (30 atoms, 24 k-points): 15 s (bands at 14 k-points) and 24 s (bands at 104 k-points) on 16 vCPUs (Intel Xeon).", "Together these used 42 vCPU-minutes."]}}